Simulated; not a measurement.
{"formula": "HfRhCuIn", "space_group": "F-43m", "property": "optical response and colour of a metal", "method": {"name": "r²SCAN", "program": "dft", "known_error": "In our tests on 21 metals, its reflectance near 633 nm missed the measured one by 4 percentage points in the median, but by 19 to 28 in copper, TiN and AuAl₂, and in an earlier test by 38 in VN."}, "notes": ["The spectrum is that of independent particles, without local fields or spin–orbit coupling. The free electrons' damping isn't calculated, but taken as 0.1 eV. The transitions between bands are smeared by 0.1 eV, and their lifetimes, which would smooth peaks and dips, are left out.", "A reflectance is a flat surface's at normal incidence, and the colour is that of its mirror reflection in daylight. They and ε are means over polarisations. The film is free-standing and has that mean ε, and the sunlight is AM1.5G. The sphere is far smaller than the wavelength, and a value for a range is a mean over photon energy. The dip is the lowest clear local minimum from 390 to 750 nm, and its place is only rough.", "r²SCAN puts the filled d bands of Cu too high, so any transitions from them begin too low, in a true metal by some tenths of an eV.", "The lowest plasmon is taken as the first energy at which ε₁ rises through zero with an ε₂ under 2, or under 5 if that zero is sharp. The strongest peak of energy loss can lie far higher. Over 8 eV ε₁ often grazes zero, so the plasmon can be many eV wide, and another zero could have counted. Its energy hasn't been tested against measurement."], "structure": {"cell": {"a": 6.415}, "sites": [["Hf", "4a", 0, 0, 0], ["Rh", "4c", 0.25, 0.25, 0.25], ["Cu", "4d", 0.75, 0.75, 0.75], ["In", "4b", 0.5, 0.5, 0.5]], "relaxed_in": "r²SCAN", "starting_structure": "a calculated one from the Open Quantum Materials Database"}, "values": {"unscreened_plasma_energy_of_free_electrons_eV": 4.38, "lowest_plasmon_eV": 13.64, "interband_onset_eV": null, "reflectance_percent": {"450 nm": 49, "550 nm": 35, "633 nm": 40, "650 nm": 44}, "permittivity_at_633_nm": {"ε1": 0.86, "ε2": 9.9}, "dip_in_reflectance": {"wavelength_nm": 580, "reflectance_percent": 34}, "interband_ε2": {"0.5 eV": 38, "0.75 eV": 11, "1 eV": 8.1, "1.25 eV": 48, "1.5 eV": 20, "2 eV": 9.1, "3 eV": 15, "5 eV": 14}, "colour_CIELAB": {"L*": 67, "a*": 5, "b*": -13, "C*": 14}, "sunlight_absorbed_by_an_opaque_piece_percent": 47, "daylight_through_a_10_nm_film_percent": 39, "absorption_of_a_small_sphere_in_water_um2_per_um3": {"400 to 700 nm": 14, "700 to 1350 nm": 5.9}, "mean_interband_ε2_from_800_to_2500_nm": 24}, "ground_state": {"method": "r²SCAN", "program": "dft", "energy_above_hull_meV_per_atom": 47, "magnetic_order": "none"}, "notes_on_the_results": {"notes": ["The mean ε₁ first rises through zero at 0.91 eV, but with an ε₂ of 7.7 that is too damped to count as a plasmon. The lowest zero that is sharp, or has little loss, is the plasmon at 13.64 eV.", "Up to 8 eV, the mean ε₂ of the transitions between bands has local peaks of 49 at 1.2 eV, 19 at 2.8 eV and 17 at 4.7 eV. It is already over 1 at 0.3 eV, the lowest energy that is looked at, so no onset is given. A clear window, in which it stays under 1 just above the plasmon, is looked for only where the plasmon lies under 5 eV.", "Between 0.5 and 5 eV, a small sphere of it in water absorbs with its most prominent peak at 0.89 eV, where its cross-section for each volume is 12 μm² per μm³ and ε is −2.3 + 8.0i. By 5 eV that cross-section has risen further, to 37. The sphere's plasmon needs ε₁ near −3.5 and a small ε₂."]}, "run_times": {"this_property": ["r²SCAN single point with independent-particle optics (4 atoms, 1,024 k-points, 69 bands, k·p interpolation between the k-points): 27 s on 4 vCPUs (AMD EPYC)."]}}